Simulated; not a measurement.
{"formula": "Na2CrPuS4", "space_group": "P2/m", "property": "orbital make-up of the electronic states", "method": {"name": "r²SCAN, with Löwdin's projections of the states", "program": "our DFT code", "known_error": "In our tests on 61 crystals, our DFT code and VASP agreed within 0.05 eV on a centre and 1 point on a share nine times in ten, but another choice of orbitals often changes a share by 10 to 60% of itself, and typically moves a centre by 0.1 eV, or by 0.3 for an early metal's d and 0.7 for a metal's p."}, "notes": ["Our DFT code projects the states on free atoms' orbitals, made orthogonal by Löwdin's method, and our own script averages over energy, so counts and shares are approximate.", "A shell's centre is the mean energy of the middle 80% of its filled states, over all its element's atoms, and its marks are the means around their 10% and 90% points. Its count includes its share of the bonds, so a formally empty shell has one too.", "Energies are from the Fermi level, and states are counted down to −12 eV, or −17 for Cr 3d, Pu 6d and S 3p. A shell may have gaps between its marks, so its centre is a mean and needn't be a level. Weight in a distant band can pull a mark far out, and the centre too.", "In reality the 5f states of Pu are much changed by spin–orbit coupling and by correlation, which are left out, so their figures are only a rough guide.", "Densities of states are of both spins, and are converged to about 5%, except beside narrow peaks and in dips. Those at the Fermi level are averaged over about 0.1 eV, so beside a steep edge they take in its tail.", "The rest of the states lies in shells that aren't named, such as most elements' outer s, or in no orbital, as between the atoms. Most metals' empty p shells aren't projected on, so their neighbours' counts and shares take in part of that weight.", "The d shell of Pu is wide enough to take in part of the neighbours' states, so its weight in the filled states and at the Fermi level can be too high.", "The remaining notes are on the crystal's structure and ground state.", "A partly filled 5f shell has several states in r²SCAN, and a calculation can end in one that is up to 0.1 eV per atom above the lowest, with another gap and another ranking of the magnetic orders.", "r²SCAN puts the filled 5f levels of plutonium too high and the empty ones too low, which can close a gap.", "r²SCAN can give a metal moments that are too large, or that the real one lacks, and can choose the wrong order."], "caution": "The crystal's structure or ground state is in some doubt; see the notes after the results.", "values": {"filled_shells": {"Cr 3d": {"electrons_per_atom": 4.6, "centre_eV": -3.12, "lower_mark_eV": -5.1, "upper_mark_eV": -1.9}, "Pu 6d": {"electrons_per_atom": 2.2, "centre_eV": null, "lower_mark_eV": null, "upper_mark_eV": -2.6}, "Pu 5f": {"electrons_per_atom": 5.3, "centre_eV": -0.98, "lower_mark_eV": -2.6, "upper_mark_eV": -0.4}, "S 3p": {"electrons_per_atom": 4.8, "centre_eV": -3.46, "lower_mark_eV": -4.9, "upper_mark_eV": -2.1}}, "states_at_the_fermi_level_per_eV_per_atom": 0.053, "mean_states_per_eV_per_atom_in_ranges_from_the_fermi_level": {"−1.5 to 0 eV": 0.39, "−0.3 to 0 eV": 0.068, "0 to 0.3 eV": 0.23, "0 to 1.5 eV": 0.41}, "shares_at_the_fermi_level_percent": {"Pu 5f": 33, "S 3p": 30, "Cr 3d": 28, "Pu 6d": 1, "the rest": 8}, "states_at_the_fermi_level_per_eV_per_atom_of_its_element": {"Cr 3d": 0.12, "Pu 6d": 0.005, "Pu 5f": 0.14, "S 3p": 0.032}}, "structure": {"cell": {"a": 6.523, "b": 3.822, "c": 7.017, "beta": 108.04}, "sites": [["Na", "1a", 0, 0, 0], ["Na", "1e", 0.5, 0.5, 0], ["Cr", "1f", 0, 0.5, 0.5], ["Pu", "1g", 0.5, 0, 0.5], ["S", "2m", 0.2121, 0, 0.7094], ["S", "2n", 0.2335, 0.5, 0.2705]], "relaxed_in": "r²SCAN", "starting_structure": "a calculated one from the Alexandria database"}, "ground_state": {"method": "r²SCAN", "program": "our DFT code", "energy_above_hull_meV_per_atom": 79, "magnetic_order": "antiferromagnetic"}, "notes_on_the_results": {"notes": ["Part of Pu 6d lies far down, among the s bands, which pull its lower mark down to −13.3 eV, and can pull its centre too, which comes out at −5.86 eV, so neither is given as a value.", "Within 1.5 eV of the Fermi level the density of states, per eV and atom and averaged over about 0.1 eV, is highest (1.13) at −0.55 eV. It stays above half of that from −0.68 to −0.38 eV. Within 1.5 eV of the Fermi level it is lowest (0.046) at −0.05 eV.", "The remaining notes are on the crystal's structure and ground state.", "The ground state's moments on plutonium are the spins alone, without the orbital moments that spin–orbit coupling brings. The real moments on plutonium, and their order, may be quite different, or they may vanish.", "Relaxing the crystal in its magnetic order failed or led to another order, so its structure is not its own minimum.", "The ground state's bands, in r²SCAN, touch or overlap only slightly, and that functional can close a real gap."]}, "run_times": {"this_property": ["Our DFT code, r²SCAN single point with density of states (16 atoms, 288 k-points, 850-point k-mesh for the density of states, spin-polarised): 3.2 min on 16 vCPUs (Intel Xeon)."]}}